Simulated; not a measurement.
{"formula": "Na(H2S)(SeH)", "space_group": "C2/m", "property": "spin–orbit splittings at the band edges", "method": {"name": "r²SCAN with spin–orbit coupling", "program": "dft", "known_error": "In our tests on 11 semiconductors with no atom heavier than tellurium, r²SCAN's split-off energies were typically 5% under the measured ones (in Carrier and Wei, arXiv:cond-mat/0403409), while its gaps are usually too narrow, and its spin splittings have had only one test against measurement (Sakano et al., arXiv:1205.3005)."}, "notes": ["The bands, and so the gap, were made self-consistent with spin–orbit coupling, with no atom moved.", "The crystal has an inversion, which with time reversal keeps every level twofold, so no band's spins are split.", "Coordinates of k are in the reciprocal axes of the conventional cell.", "The remaining notes are on the crystal's structure and ground state.", "The gap in r²SCAN+rVV10 is typically 20 to 30% too narrow, by our tests."], "values": {"r²SCAN_gap_without_the_coupling_eV": 3.55, "r²SCAN_gap_with_the_coupling_eV": 3.51, "valence_top_at": "near k = (0.94, 0.06, −0.47)", "conduction_bottom_at": "Γ", "valence_spin_splitting_meV": 0, "valence_spin_splitting_coefficient_α_eV_Å": 0, "conduction_spin_splitting_meV": 0, "conduction_spin_splitting_coefficient_α_eV_Å": 0}, "structure": {"cell": {"a": 10.873, "b": 11.009, "c": 4.944, "beta": 111.56}, "sites": [["Na", "4g", 0, 0.1658, 0], ["H", "4i", 0.245, 0, 0.9173], ["H", "8j", 0.1009, 0.3677, 0.5986], ["Se", "4i", 0.2209, 0, 0.1908], ["S", "4h", 0, 0.2832, 0.5]], "relaxed_in": "r²SCAN+rVV10", "starting_structure": "a calculated one, made by putting other elements into a structure from the Materials Project or the Crystallography Open Database and relaxing it with the learned potential PET-OMat"}, "ground_state": {"method": "r²SCAN+rVV10", "program": "dft", "energy_above_hull_meV_per_atom": 54, "magnetic_order": "none"}, "notes_on_the_results": {"notes": ["Without the coupling, neither edge is a threefold level that lies clear of the other bands, so no split-off energy is given."]}, "run_times": {"this_property": ["r²SCAN single point, 2 runs (12 atoms): 4 s (36 k-points) and 9 s (144 k-points) on 4 vCPUs (AMD EPYC).", "r²SCAN single point with band energies (12 atoms, 36 k-points, bands at 64 k-points): 8 s on 16 vCPUs (Intel Xeon).", "r²SCAN single point with band energies (12 atoms, 36 k-points, bands at 27 k-points): 5 s on 4 vCPUs (AMD EPYC).", "r²SCAN+SOC single point with band energies (12 atoms, 36 k-points, with a search for the band edges over many further k-points): 11 s on 16 vCPUs (Intel Xeon).", "Together these used 6.3 vCPU-minutes."]}}